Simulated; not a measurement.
{"formula": "C12H28Cd3N30O2", "space_group": "C2", "property": "electric field gradients and quadrupole couplings", "method": {"name": "r²SCAN+rVV10", "program": "dft", "known_error": "In our tests on 74 crystals, 83 quadrupole couplings of various elements lay typically 10% from the measured ones, and within 25% four times in five, though small ones can be far off."}, "notes": ["The gradients are for atoms at rest. Vzz is the tensor's principal value of largest size. A coupling is the size of eQVzz/h, for the isotope's tabulated quadrupole moment Q (Stone, IAEA, INDC(NDS)-0833, 2021). A site's number counts its element's sites in the structure's order.", "Our tests had no ²H, and no ¹⁴N in a molecule. Where water or a CH₃, NH₃ or NH₄ group turns, a measured coupling is an average, and can be far smaller.", "The remaining notes are on the crystal's structure and ground state.", "The gap in r²SCAN+rVV10 is typically 20 to 30% too narrow, by our tests."], "caution": "Some of these results are doubtful; see the notes after them.", "structure": {"cell": {"a": 12.644, "b": 14.845, "c": 8.001, "beta": 116.65}, "sites": [["Cd", "2a", 0, -0.0173, 0], ["Cd", "4c", 0.0061, 0.409, 0.2604], ["C", "4c", 0.0116, 0.1949, 0.1397], ["C", "4c", 0.0076, 0.6279, 0.6367], ["C", "4c", 0.242, 0.5249, 0.2928], ["C", "4c", 0.2523, 0.5029, 0.0413], ["C", "4c", 0.2339, 0.2855, 0.8029], ["C", "4c", 0.2642, 0.3174, 0.5723], ["O", "4c", -0.0058, 0.9199, 0.2488], ["N", "2a", 0, 0.1376, 0], ["N", "2b", 0, 0.6853, 0.5], ["N", "4c", 0.0084, 0.2803, 0.0918], ["N", "4c", 0.0044, 0.5416, 0.59], ["N", "4c", 0.0241, 0.1661, 0.3119], ["N", "4c", 0.0198, 0.6567, 0.8083], ["N", "4c", 0.1428, 0.4816, 0.18], ["N", "4c", 0.1505, 0.4677, 0.0142], ["N", "4c", 0.1383, 0.3316, 0.6856], ["N", "4c", 0.1595, 0.3531, 0.5324], ["N", "4c", 0.1845, 0.7748, 0.2616], ["N", "4c", 0.1841, 0.0383, 0.7863], ["N", "4c", 0.2078, 0.0043, 0.0981], ["N", "4c", 0.2524, 0.7508, 0.0308], ["N", "4c", 0.1766, 0.831, 0.5357], ["N", "4c", 0.2321, 0.0479, 0.5282], ["H", "4c", -0.0438, 0.123, 0.2948], ["H", "4c", 0.0218, 0.2208, 0.3866], ["H", "4c", -0.0436, 0.7031, 0.7981], ["H", "4c", 0.0182, 0.6029, 0.8851], ["H", "4c", 0.0537, 0.9607, 0.7166], ["H", "4c", 0.063, 0.8988, 0.3643], ["H", "4c", 0.1244, 0.7786, 0.5376], ["H", "4c", 0.1695, 0.0968, 0.4682], ["H", "4c", 0.1691, 0.7293, 0.9432], ["H", "4c", 0.1949, 0.5532, 0.4926], ["H", "4c", 0.2108, 0.0689, 0.1433], ["H", "4c", 0.2371, 0.4659, 0.791], ["H", "4c", 0.2012, 0.2822, 0.0268], ["H", "4c", 0.2702, 0.3559, 0.3358]], "relaxed_in": "r²SCAN+rVV10", "starting_structure": "a measured one from the Crystallography Open Database"}, "values": {"sites": {"Cd1": {"Vzz_1e21_V_per_m2": -4.23, "asymmetry": 0.37}, "Cd2": {"Vzz_1e21_V_per_m2": 2.65, "asymmetry": 0.31}, "C1": {"Vzz_1e21_V_per_m2": 1.14, "asymmetry": 0.7}, "C2": {"Vzz_1e21_V_per_m2": 1.42, "asymmetry": 0.13}, "C3": {"Vzz_1e21_V_per_m2": 1.46, "asymmetry": 0.28}, "C4": {"Vzz_1e21_V_per_m2": -0.91, "asymmetry": 0.43}, "C5": {"Vzz_1e21_V_per_m2": 1.45, "asymmetry": 0.12}, "C6": {"Vzz_1e21_V_per_m2": 1.13, "asymmetry": 0.74}, "O": {"Vzz_1e21_V_per_m2": -13.0, "asymmetry": 0.66, "isotope": "17O", "quadrupole_coupling_size_MHz": 8.06, "highest_NQR_line_MHz": 2.26}, "N1": {"Vzz_1e21_V_per_m2": 4.78, "asymmetry": 0.25, "Vzz_axis": "at 39° to its shortest bond (to C)", "isotope": "14N", "quadrupole_coupling_size_MHz": 2.36, "highest_NQR_line_MHz": 1.92}, "N2": {"Vzz_1e21_V_per_m2": -5.26, "asymmetry": 0.98, "isotope": "14N", "quadrupole_coupling_size_MHz": 2.6, "highest_NQR_line_MHz": 2.59}, "N3": {"Vzz_1e21_V_per_m2": 7.74, "asymmetry": 0.34, "Vzz_axis": "at 53° to its shortest bond (to C)", "isotope": "14N", "quadrupole_coupling_size_MHz": 3.83, "highest_NQR_line_MHz": 3.2}, "N4": {"Vzz_1e21_V_per_m2": 7.76, "asymmetry": 0.25, "Vzz_axis": "at 53° to its shortest bond (to C)", "isotope": "14N", "quadrupole_coupling_size_MHz": 3.84, "highest_NQR_line_MHz": 3.12}, "N5": {"Vzz_1e21_V_per_m2": -8.07, "asymmetry": 0.38, "Vzz_axis": "at 69° to the line to its nearest atom, an H", "isotope": "14N", "quadrupole_coupling_size_MHz": 3.99, "highest_NQR_line_MHz": 3.37}, "N6": {"Vzz_1e21_V_per_m2": -8.07, "asymmetry": 0.4, "Vzz_axis": "at 72° to the line to its nearest atom, an H", "isotope": "14N", "quadrupole_coupling_size_MHz": 3.99, "highest_NQR_line_MHz": 3.39}, "N7": {"Vzz_1e21_V_per_m2": 8.06, "asymmetry": 0.2, "Vzz_axis": "at 53° to its shortest bond (to C)", "isotope": "14N", "quadrupole_coupling_size_MHz": 3.98, "highest_NQR_line_MHz": 3.19}, "N8": {"Vzz_1e21_V_per_m2": 7.26, "asymmetry": 0.59, "Vzz_axis": "at 53° to its shortest bond (to C)", "isotope": "14N", "quadrupole_coupling_size_MHz": 3.59, "highest_NQR_line_MHz": 3.22}, "N9": {"Vzz_1e21_V_per_m2": 8.26, "asymmetry": 0.08, "Vzz_axis": "at 54° to its shortest bond (to C)", "isotope": "14N", "quadrupole_coupling_size_MHz": 4.08, "highest_NQR_line_MHz": 3.15}, "N10": {"Vzz_1e21_V_per_m2": 7.91, "asymmetry": 0.16, "Vzz_axis": "at 54° to its shortest bond (to C)", "isotope": "14N", "quadrupole_coupling_size_MHz": 3.91, "highest_NQR_line_MHz": 3.09}, "N11": {"Vzz_1e21_V_per_m2": 5.35, "asymmetry": 0.95, "Vzz_axis": "at 39° to its shortest bond (to C)", "isotope": "14N", "quadrupole_coupling_size_MHz": 2.64, "highest_NQR_line_MHz": 2.61}, "N12": {"Vzz_1e21_V_per_m2": 5.21, "asymmetry": 0.9, "Vzz_axis": "at 39° to its shortest bond (to C)", "isotope": "14N", "quadrupole_coupling_size_MHz": 2.57, "highest_NQR_line_MHz": 2.51}, "N13": {"Vzz_1e21_V_per_m2": -7.1, "asymmetry": 0.32, "Vzz_axis": "at 64° to the line to its nearest atom, an H", "isotope": "14N", "quadrupole_coupling_size_MHz": 3.51, "highest_NQR_line_MHz": 2.91}, "N14": {"Vzz_1e21_V_per_m2": -9.0, "asymmetry": 0.31, "Vzz_axis": "at 80° to the line to its nearest atom, an H", "isotope": "14N", "quadrupole_coupling_size_MHz": 4.45, "highest_NQR_line_MHz": 3.68}, "N15": {"Vzz_1e21_V_per_m2": -7.94, "asymmetry": 0.35, "Vzz_axis": "at 75° to the line to its nearest atom, an H", "isotope": "14N", "quadrupole_coupling_size_MHz": 3.92, "highest_NQR_line_MHz": 3.28}, "N16": {"Vzz_1e21_V_per_m2": -8.74, "asymmetry": 0.33, "Vzz_axis": "at 77° to the line to its nearest atom, an H", "isotope": "14N", "quadrupole_coupling_size_MHz": 4.32, "highest_NQR_line_MHz": 3.6}, "H1": {"Vzz_1e21_V_per_m2": 2.92, "asymmetry": 0.18, "isotope": "2H", "quadrupole_coupling_size_MHz": 0.202, "highest_NQR_line_MHz": 0.16}, "H2": {"Vzz_1e21_V_per_m2": 3.5, "asymmetry": 0.17, "isotope": "2H", "quadrupole_coupling_size_MHz": 0.242, "highest_NQR_line_MHz": 0.191}, "H3": {"Vzz_1e21_V_per_m2": 2.74, "asymmetry": 0.2, "isotope": "2H", "quadrupole_coupling_size_MHz": 0.19, "highest_NQR_line_MHz": 0.152}, "H4": {"Vzz_1e21_V_per_m2": 3.62, "asymmetry": 0.16, "isotope": "2H", "quadrupole_coupling_size_MHz": 0.25, "highest_NQR_line_MHz": 0.198}, "H5": {"Vzz_1e21_V_per_m2": 3.47, "asymmetry": 0.13, "isotope": "2H", "quadrupole_coupling_size_MHz": 0.24, "highest_NQR_line_MHz": 0.187}, "H6": {"Vzz_1e21_V_per_m2": 2.92, "asymmetry": 0.16, "isotope": "2H", "quadrupole_coupling_size_MHz": 0.202, "highest_NQR_line_MHz": 0.159}, "H7": {"Vzz_1e21_V_per_m2": 3.03, "asymmetry": 0.18, "isotope": "2H", "quadrupole_coupling_size_MHz": 0.209, "highest_NQR_line_MHz": 0.166}, "H8": {"Vzz_1e21_V_per_m2": 3.09, "asymmetry": 0.21, "isotope": "2H", "quadrupole_coupling_size_MHz": 0.214, "highest_NQR_line_MHz": 0.171}, "H9": {"Vzz_1e21_V_per_m2": 3.16, "asymmetry": 0.21, "isotope": "2H", "quadrupole_coupling_size_MHz": 0.218, "highest_NQR_line_MHz": 0.175}, "H10": {"Vzz_1e21_V_per_m2": 3.63, "asymmetry": 0.17, "isotope": "2H", "quadrupole_coupling_size_MHz": 0.251, "highest_NQR_line_MHz": 0.199}, "H11": {"Vzz_1e21_V_per_m2": 3.5, "asymmetry": 0.11, "isotope": "2H", "quadrupole_coupling_size_MHz": 0.242, "highest_NQR_line_MHz": 0.188}, "H12": {"Vzz_1e21_V_per_m2": 3.31, "asymmetry": 0.11, "isotope": "2H", "quadrupole_coupling_size_MHz": 0.229, "highest_NQR_line_MHz": 0.178}, "H13": {"Vzz_1e21_V_per_m2": 3.77, "asymmetry": 0.17, "isotope": "2H", "quadrupole_coupling_size_MHz": 0.261, "highest_NQR_line_MHz": 0.207}, "H14": {"Vzz_1e21_V_per_m2": 3.64, "asymmetry": 0.14, "isotope": "2H", "quadrupole_coupling_size_MHz": 0.252, "highest_NQR_line_MHz": 0.197}}}, "ground_state": {"method": "r²SCAN+rVV10", "program": "dft", "energy_above_hull_meV_per_atom": 77, "magnetic_order": "none"}, "notes_on_the_results": {"notes": ["By Löwdin's projections, N14's p orbital along the axis of Vzz holds 1.74 electrons, and the two across it 1.27 each on average; N16's p orbital along the axis of Vzz holds 1.73 electrons, and the two across it 1.27 each on average; N9's p orbital along the axis of Vzz holds 1.01 electrons, and the two across it 1.48 each on average. These counts move charge from anions to cations, so they compare only between sites with like neighbours, and to about 0.03 electron. In our tests such counts followed large changes of a gradient, but not always those of about 10%.", "Where the asymmetry is near 1, Vzz's sign and axis say little.", "The remaining notes are on the crystal's structure and ground state.", "The crystal's relaxation moved far from the starting structure.", "Its volume ends 5% smaller than in the measured structure from which it began."]}, "run_times": {"this_property": ["r²SCAN+rVV10 single point with electric field gradients (75 atoms, 60 k-points): 50 s on 16 vCPUs (AMD EPYC).", "r²SCAN+rVV10 single point (75 atoms, 60 k-points): 66 s on 16 vCPUs (AMD EPYC).", "Together these used 31 vCPU-minutes."]}}